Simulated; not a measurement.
{"formula": "C5H9N2O8Tb", "space_group": "C222_1", "property": "Raman spectrum", "method": {"name": "harmonic modes at Γ, from force constants by displacements in r²SCAN+rVV10, and Born charges and Raman tensors by perturbation theory in r²SCAN, with Placzek's formula for a powder's areas at 532 nm and 300 K, off resonance", "program": "Our DFT code, with our own scripts for the modes, their symmetries and their areas", "known_error": "In our tests on 40 insulators, half of 110 measured Raman lines were met within 1.4%, and nine in ten within 7%; the line of largest area was the one that is measured strongest in 8 of 10 crystals (whose spectra we took from memory), and no efficiency was set against a measured one."}, "notes": ["Strongest means of largest area. Widths aren't calculated, and a narrow line may stand taller.", "Only a few kinds of bond are examined in naming a mode's motion, so it may also stretch others.", "Our tests of these vibrations against measurement had no crystal with a partly filled 4f shell in the core.", "Stability away from Γ wasn't calculated.", "The remaining notes are on the crystal's structure and ground state.", "Tb is calculated as trivalent, with its 4f electrons held in the core, so their moment and levels are left out. Its PAW file is pslibrary's, regenerated with an added f projector that was set by agreement with VASP.", "Tb's filled 4f level can really lie above the anions' bands, and narrow the gap greatly.", "The gap in r²SCAN+rVV10 is usually too narrow, unless a real 4f level lies inside it."], "caution": "Some of these results are doubtful; see the notes after them.", "values": {"lines_allowed_by_symmetry": 147, "strongest_line_cm-1": 142, "strongest_line_percent_of_area": 6, "strongest_line_efficiency_1e-9_per_cm_per_sr": 37, "total_efficiency_1e-9_per_cm_per_sr": 600, "lines": [{"frequency_cm-1": 27, "symmetry": "B3", "area_percent_of_strongest": null, "kinetic_energy_and_motion": "O 57%, N 20%"}, {"frequency_cm-1": 44, "symmetry": "B1", "area_percent_of_strongest": null, "kinetic_energy_and_motion": "O 40%, Tb 27%, C 15%"}, {"frequency_cm-1": 51, "symmetry": "B1", "area_percent_of_strongest": 84, "kinetic_energy_and_motion": "N 42%, H 19%, O 15%; turns HC(NH₂)₂ groups"}, {"frequency_cm-1": 67, "symmetry": "A", "area_percent_of_strongest": 73, "kinetic_energy_and_motion": "O 60%, C 22%; shifts HCO₂ groups"}, {"frequency_cm-1": 73, "symmetry": "B3", "area_percent_of_strongest": 4, "kinetic_energy_and_motion": "C 43%, H 30%, N 25%"}, {"frequency_cm-1": 73, "symmetry": "B1", "area_percent_of_strongest": 10, "kinetic_energy_and_motion": "O 66%, C 17%; shifts HCO₂ groups"}, {"frequency_cm-1": 76, "symmetry": "A", "area_percent_of_strongest": 91, "kinetic_energy_and_motion": "O 44%, C 40%; shifts HCO₂ groups"}, {"frequency_cm-1": 79, "symmetry": "B1", "area_percent_of_strongest": 99, "kinetic_energy_and_motion": "N 50%, C 25%; shifts HC(NH₂)₂ groups"}, {"frequency_cm-1": 84, "symmetry": "B3", "area_percent_of_strongest": 2, "kinetic_energy_and_motion": "N 38%, O 22%, C 19%"}, {"frequency_cm-1": 88, "symmetry": "B2", "area_percent_of_strongest": 6, "kinetic_energy_and_motion": "O 63%, C 17%, N 15%"}, {"frequency_cm-1": 90, "symmetry": "B3", "area_percent_of_strongest": 3, "kinetic_energy_and_motion": "O 49%, Tb 20%, C 18%"}, {"frequency_cm-1": 96, "symmetry": "A", "area_percent_of_strongest": 14, "kinetic_energy_and_motion": "O 45%, H 23%, C 19%; turns HCO₂ groups"}, {"frequency_cm-1": 97, "symmetry": "B2", "area_percent_of_strongest": 2, "kinetic_energy_and_motion": "O 88%; turns HCO₂ groups"}, {"frequency_cm-1": 98, "symmetry": "B1", "area_percent_of_strongest": 27, "kinetic_energy_and_motion": "O 57%, C 18%; shifts HCO₂ groups"}, {"frequency_cm-1": 101, "symmetry": "B3", "area_percent_of_strongest": 8, "kinetic_energy_and_motion": "N 35%, O 23%, C 20%"}, {"frequency_cm-1": 112, "symmetry": "A", "area_percent_of_strongest": 9, "kinetic_energy_and_motion": "O 40%, N 35%, C 16%"}, {"frequency_cm-1": 112, "symmetry": "B2", "area_percent_of_strongest": 6, "kinetic_energy_and_motion": "N 59%, H 16%; turns HC(NH₂)₂ groups"}, {"frequency_cm-1": 117, "symmetry": "B3", "area_percent_of_strongest": "<1", "kinetic_energy_and_motion": "O 35%, N 27%, C 21%"}, {"frequency_cm-1": 118, "symmetry": "B1", "area_percent_of_strongest": 52, "kinetic_energy_and_motion": "C 39%, H 26%, Tb 19%"}, {"frequency_cm-1": 123, "symmetry": "B1", "area_percent_of_strongest": 17, "kinetic_energy_and_motion": "N 54%, C 17%; shifts HC(NH₂)₂ groups"}, {"frequency_cm-1": 124, "symmetry": "B2", "area_percent_of_strongest": 6, "kinetic_energy_and_motion": "N 30%, C 23%, Tb 21%"}, {"frequency_cm-1": 130, "symmetry": "B3", "area_percent_of_strongest": 4, "kinetic_energy_and_motion": "O 57%, C 17%; shifts HCO₂ groups"}, {"frequency_cm-1": 142, "symmetry": "A", "area_percent_of_strongest": 100, "kinetic_energy_and_motion": "N 63%, O 18%; turns HC(NH₂)₂ groups"}, {"frequency_cm-1": 151, "symmetry": "A", "area_percent_of_strongest": 10, "kinetic_energy_and_motion": "O 49%, Tb 31%"}, {"frequency_cm-1": 151, "symmetry": "B2", "area_percent_of_strongest": 11, "kinetic_energy_and_motion": "O 68%, C 24%; shifts HCO₂ groups"}, {"frequency_cm-1": 152, "symmetry": "B3", "area_percent_of_strongest": 11, "kinetic_energy_and_motion": "O 59%, Tb 19%; shifts HCO₂ groups"}, {"frequency_cm-1": 155, "symmetry": "B1", "area_percent_of_strongest": 7, "kinetic_energy_and_motion": "O 60%, Tb 16%"}, {"frequency_cm-1": 156, "symmetry": "A", "area_percent_of_strongest": "<1", "kinetic_energy_and_motion": "O 45%, N 19%, C 19%"}, {"frequency_cm-1": 157, "symmetry": "B2", "area_percent_of_strongest": 9, "kinetic_energy_and_motion": "C 35%, O 24%, H 22%"}, {"frequency_cm-1": 159, "symmetry": "B3", "area_percent_of_strongest": 3, "kinetic_energy_and_motion": "O 51%, Tb 25%"}, {"frequency_cm-1": 164, "symmetry": "B1", "area_percent_of_strongest": 11, "kinetic_energy_and_motion": "O 76%"}, {"frequency_cm-1": 165, "symmetry": "B2", "area_percent_of_strongest": 10, "kinetic_energy_and_motion": "O 56%, C 18%, H 15%"}, {"frequency_cm-1": 171, "symmetry": "B1", "area_percent_of_strongest": 8, "kinetic_energy_and_motion": "O 63%, C 19%; turns HCO₂ groups"}, {"frequency_cm-1": 179, "symmetry": "A", "area_percent_of_strongest": 15, "kinetic_energy_and_motion": "O 70%"}, {"frequency_cm-1": 179, "symmetry": "B3", "area_percent_of_strongest": 6, "kinetic_energy_and_motion": "O 46%, C 22%, Tb 18%; shifts HCO₂ groups"}, {"frequency_cm-1": 180, "symmetry": "B2", "area_percent_of_strongest": 12, "kinetic_energy_and_motion": "O 45%, C 36%, H 16%"}, {"frequency_cm-1": 192, "symmetry": "B1", "area_percent_of_strongest": 14, "kinetic_energy_and_motion": "C 38%, H 34%, O 19%; turns HCO₂ groups"}, {"frequency_cm-1": 194, "symmetry": "B1", "area_percent_of_strongest": 6, "kinetic_energy_and_motion": "O 67%; turns HCO₂ groups"}, {"frequency_cm-1": 195, "symmetry": "B3", "area_percent_of_strongest": 22, "kinetic_energy_and_motion": "O 54%, C 17%; turns HCO₂ groups"}, {"frequency_cm-1": 200, "symmetry": "A", "area_percent_of_strongest": 1, "kinetic_energy_and_motion": "O 72%; shifts HCO₂ groups"}, {"frequency_cm-1": 206, "symmetry": "B2", "area_percent_of_strongest": 2, "kinetic_energy_and_motion": "O 76%; turns HCO₂ groups"}, {"frequency_cm-1": 210, "symmetry": "B1", "area_percent_of_strongest": 5, "kinetic_energy_and_motion": "O 33%, C 29%, H 22%; turns HCO₂ groups"}, {"frequency_cm-1": 211, "symmetry": "A", "area_percent_of_strongest": 39, "kinetic_energy_and_motion": "O 88%; turns HCO₂ groups"}, {"frequency_cm-1": 225, "symmetry": "B3", "area_percent_of_strongest": 31, "kinetic_energy_and_motion": "O 44%, C 20%, H 19%; turns HCO₂ groups"}, {"frequency_cm-1": 226, "symmetry": "B2", "area_percent_of_strongest": 19, "kinetic_energy_and_motion": "O 75%, C 15%; turns HCO₂ groups"}, {"frequency_cm-1": 230, "symmetry": "A", "area_percent_of_strongest": 2, "kinetic_energy_and_motion": "O 73%; turns HCO₂ groups"}, {"frequency_cm-1": 231, "symmetry": "B1", "area_percent_of_strongest": 3, "kinetic_energy_and_motion": "O 62%, C 22%"}, {"frequency_cm-1": 232, "symmetry": "B2", "area_percent_of_strongest": 22, "kinetic_energy_and_motion": "O 68%"}, {"frequency_cm-1": 234, "symmetry": "B3", "area_percent_of_strongest": 5, "kinetic_energy_and_motion": "O 83%; turns HCO₂ groups"}, {"frequency_cm-1": 247, "symmetry": "A", "area_percent_of_strongest": 4, "kinetic_energy_and_motion": "O 85%; turns HCO₂ groups"}, {"frequency_cm-1": 247, "symmetry": "B3", "area_percent_of_strongest": 1, "kinetic_energy_and_motion": "O 91%; turns HCO₂ groups"}, {"frequency_cm-1": 247, "symmetry": "B2", "area_percent_of_strongest": 3, "kinetic_energy_and_motion": "O 76%; turns HCO₂ groups"}, {"frequency_cm-1": 259, "symmetry": "B1", "area_percent_of_strongest": 1, "kinetic_energy_and_motion": "O 89%; turns HCO₂ groups"}, {"frequency_cm-1": 266, "symmetry": "B3", "area_percent_of_strongest": 6, "kinetic_energy_and_motion": "O 66%, C 23%"}, {"frequency_cm-1": 270, "symmetry": "B1", "area_percent_of_strongest": 3, "kinetic_energy_and_motion": "O 71%, C 17%; shifts HCO₂ groups"}, {"frequency_cm-1": 273, "symmetry": "A", "area_percent_of_strongest": 2, "kinetic_energy_and_motion": "O 78%, C 17%; shifts HCO₂ groups"}, {"frequency_cm-1": 280, "symmetry": "B3", "area_percent_of_strongest": "<1", "kinetic_energy_and_motion": "O 81%; shifts HCO₂ groups"}, {"frequency_cm-1": 281, "symmetry": "B1", "area_percent_of_strongest": "<1", "kinetic_energy_and_motion": "O 84%; shifts HCO₂ groups"}, {"frequency_cm-1": 296, "symmetry": "B2", "area_percent_of_strongest": "<1", "kinetic_energy_and_motion": "O 71%, Tb 15%; shifts HCO₂ groups"}, {"frequency_cm-1": 302, "symmetry": "B1", "area_percent_of_strongest": "<1", "kinetic_energy_and_motion": "O 70%, C 20%; shifts HCO₂ groups"}, {"frequency_cm-1": 310, "symmetry": "B3", "area_percent_of_strongest": 15, "kinetic_energy_and_motion": "H 43%, C 39%, N 15%; turns HC(NH₂)₂ groups"}, {"frequency_cm-1": 310, "symmetry": "B1", "area_percent_of_strongest": 8, "kinetic_energy_and_motion": "H 43%, C 38%; turns HC(NH₂)₂ groups"}, {"frequency_cm-1": 345, "symmetry": "B2", "area_percent_of_strongest": "<1", "kinetic_energy_and_motion": "O 79%, C 20%; shifts HCO₂ groups"}, {"frequency_cm-1": 519, "symmetry": "A", "area_percent_of_strongest": 8, "kinetic_energy_and_motion": "H 44%, N 32%, C 24%; bends HC(NH₂)₂ groups"}, {"frequency_cm-1": 522, "symmetry": "B2", "area_percent_of_strongest": 3, "kinetic_energy_and_motion": "H 44%, N 32%, C 24%; bends HC(NH₂)₂ groups"}, {"frequency_cm-1": 727, "symmetry": "B1", "area_percent_of_strongest": "<1", "kinetic_energy_and_motion": "H 79%, N 16%; bends HC(NH₂)₂ groups"}, {"frequency_cm-1": 737, "symmetry": "B2", "area_percent_of_strongest": "<1", "kinetic_energy_and_motion": "H 86%; bends HC(NH₂)₂ groups"}, {"frequency_cm-1": 769, "symmetry": "A", "area_percent_of_strongest": "<1", "kinetic_energy_and_motion": "H 74%; bends HC(NH₂)₂ groups"}, {"frequency_cm-1": 784, "symmetry": "B3", "area_percent_of_strongest": "<1", "kinetic_energy_and_motion": "H 73%; bends HC(NH₂)₂ groups"}, {"frequency_cm-1": 791, "symmetry": "B2", "area_percent_of_strongest": "<1", "kinetic_energy_and_motion": "O 53%, H 30%, C 17%; bends HCO₂ groups"}, {"frequency_cm-1": 794, "symmetry": "A", "area_percent_of_strongest": 2, "kinetic_energy_and_motion": "O 52%, H 32%, C 16%; bends HCO₂ groups"}, {"frequency_cm-1": 797, "symmetry": "B3", "area_percent_of_strongest": 4, "kinetic_energy_and_motion": "O 72%, C 25%; bends HCO₂ groups"}, {"frequency_cm-1": 801, "symmetry": "A", "area_percent_of_strongest": "<1", "kinetic_energy_and_motion": "O 66%, C 24%; bends HCO₂ groups"}, {"frequency_cm-1": 801, "symmetry": "B1", "area_percent_of_strongest": 1, "kinetic_energy_and_motion": "O 73%, C 24%; bends HCO₂ groups"}, {"frequency_cm-1": 808, "symmetry": "B3", "area_percent_of_strongest": "<1", "kinetic_energy_and_motion": "O 61%, C 24%; bends HCO₂ groups"}, {"frequency_cm-1": 809, "symmetry": "A", "area_percent_of_strongest": 3, "kinetic_energy_and_motion": "O 64%, C 25%; bends HCO₂ groups"}, {"frequency_cm-1": 809, "symmetry": "B2", "area_percent_of_strongest": "<1", "kinetic_energy_and_motion": "O 71%, C 23%; bends HCO₂ groups"}, {"frequency_cm-1": 823, "symmetry": "B2", "area_percent_of_strongest": "<1", "kinetic_energy_and_motion": "H 69%, O 23%; bends HC(NH₂)₂ groups"}, {"frequency_cm-1": 832, "symmetry": "A", "area_percent_of_strongest": 1, "kinetic_energy_and_motion": "H 69%, O 22%; bends HC(NH₂)₂ groups"}, {"frequency_cm-1": 866, "symmetry": "B3", "area_percent_of_strongest": "<1", "kinetic_energy_and_motion": "H 77%, C 19%; bends HC(NH₂)₂ groups"}, {"frequency_cm-1": 870, "symmetry": "B1", "area_percent_of_strongest": "<1", "kinetic_energy_and_motion": "H 79%, C 18%; bends HC(NH₂)₂ groups"}, {"frequency_cm-1": 1056, "symmetry": "B3", "area_percent_of_strongest": 2, "kinetic_energy_and_motion": "H 81%; bends HC(NH₂)₂ groups"}, {"frequency_cm-1": 1058, "symmetry": "B1", "area_percent_of_strongest": 3, "kinetic_energy_and_motion": "H 63%, C 29%; bends HCO₂ groups"}, {"frequency_cm-1": 1059, "symmetry": "A", "area_percent_of_strongest": 2, "kinetic_energy_and_motion": "H 55%, C 39%; bends HCO₂ groups"}, {"frequency_cm-1": 1061, "symmetry": "B3", "area_percent_of_strongest": "<1", "kinetic_energy_and_motion": "H 61%, C 31%; bends HCO₂ groups"}, {"frequency_cm-1": 1061, "symmetry": "B2", "area_percent_of_strongest": "<1", "kinetic_energy_and_motion": "H 55%, C 39%; bends HCO₂ groups"}, {"frequency_cm-1": 1062, "symmetry": "B1", "area_percent_of_strongest": "<1", "kinetic_energy_and_motion": "H 78%; bends HC(NH₂)₂ groups"}, {"frequency_cm-1": 1078, "symmetry": "B1", "area_percent_of_strongest": "<1", "kinetic_energy_and_motion": "H 58%, C 36%; bends HCO₂ groups"}, {"frequency_cm-1": 1078, "symmetry": "B2", "area_percent_of_strongest": 1, "kinetic_energy_and_motion": "H 58%, C 37%; bends HCO₂ groups"}, {"frequency_cm-1": 1081, "symmetry": "B3", "area_percent_of_strongest": 1, "kinetic_energy_and_motion": "H 58%, C 37%; bends HCO₂ groups"}, {"frequency_cm-1": 1082, "symmetry": "B1", "area_percent_of_strongest": "<1", "kinetic_energy_and_motion": "H 58%, C 37%; bends HCO₂ groups"}, {"frequency_cm-1": 1137, "symmetry": "B2", "area_percent_of_strongest": 5, "kinetic_energy_and_motion": "N 50%, H 47%; bends HC(NH₂)₂ groups"}, {"frequency_cm-1": 1139, "symmetry": "A", "area_percent_of_strongest": 17, "kinetic_energy_and_motion": "N 51%, H 47%; bends HC(NH₂)₂ groups"}, {"frequency_cm-1": 1147, "symmetry": "B1", "area_percent_of_strongest": "<1", "kinetic_energy_and_motion": "H 86%; bends HC(NH₂)₂ groups"}, {"frequency_cm-1": 1150, "symmetry": "B3", "area_percent_of_strongest": "<1", "kinetic_energy_and_motion": "H 86%; bends HC(NH₂)₂ groups"}, {"frequency_cm-1": 1354, "symmetry": "B3", "area_percent_of_strongest": 5, "kinetic_energy_and_motion": "H 80%, N 16%; bends HC(NH₂)₂ groups"}, {"frequency_cm-1": 1354, "symmetry": "B1", "area_percent_of_strongest": 2, "kinetic_energy_and_motion": "H 81%; bends HC(NH₂)₂ groups"}, {"frequency_cm-1": 1359, "symmetry": "B1", "area_percent_of_strongest": 8, "kinetic_energy_and_motion": "H 86%; bends HCO₂ groups"}, {"frequency_cm-1": 1362, "symmetry": "B2", "area_percent_of_strongest": 3, "kinetic_energy_and_motion": "H 88%; bends HCO₂ groups"}, {"frequency_cm-1": 1382, "symmetry": "B3", "area_percent_of_strongest": 4, "kinetic_energy_and_motion": "H 73%, O 20%; bends HCO₂ groups"}, {"frequency_cm-1": 1383, "symmetry": "A", "area_percent_of_strongest": 9, "kinetic_energy_and_motion": "H 59%, O 27%; bends HCO₂ groups"}, {"frequency_cm-1": 1388, "symmetry": "B1", "area_percent_of_strongest": 1, "kinetic_energy_and_motion": "H 61%, O 26%; bends HCO₂ groups"}, {"frequency_cm-1": 1389, "symmetry": "B2", "area_percent_of_strongest": 2, "kinetic_energy_and_motion": "O 53%, C 38%; stretches C–O symmetrically"}, {"frequency_cm-1": 1390, "symmetry": "A", "area_percent_of_strongest": 17, "kinetic_energy_and_motion": "O 50%, C 36%; stretches C–O symmetrically"}, {"frequency_cm-1": 1392, "symmetry": "B2", "area_percent_of_strongest": 6, "kinetic_energy_and_motion": "H 68%, O 20%; bends HCO₂ groups"}, {"frequency_cm-1": 1392, "symmetry": "B3", "area_percent_of_strongest": 12, "kinetic_energy_and_motion": "O 45%, C 30%, H 25%; stretches C–O symmetrically"}, {"frequency_cm-1": 1395, "symmetry": "B1", "area_percent_of_strongest": 14, "kinetic_energy_and_motion": "H 41%, O 36%, C 22%; stretches C–O symmetrically"}, {"frequency_cm-1": 1397, "symmetry": "A", "area_percent_of_strongest": 25, "kinetic_energy_and_motion": "O 47%, C 33%, H 19%; stretches C–O symmetrically"}, {"frequency_cm-1": 1401, "symmetry": "B3", "area_percent_of_strongest": 5, "kinetic_energy_and_motion": "H 78%, O 16%; bends HCO₂ groups"}, {"frequency_cm-1": 1402, "symmetry": "B1", "area_percent_of_strongest": "<1", "kinetic_energy_and_motion": "H 76%, O 17%; bends HCO₂ groups"}, {"frequency_cm-1": 1402, "symmetry": "B2", "area_percent_of_strongest": 3, "kinetic_energy_and_motion": "O 43%, C 31%, H 25%; stretches C–O symmetrically"}, {"frequency_cm-1": 1413, "symmetry": "A", "area_percent_of_strongest": 67, "kinetic_energy_and_motion": "C 38%, H 32%, N 16%"}, {"frequency_cm-1": 1415, "symmetry": "B2", "area_percent_of_strongest": "<1", "kinetic_energy_and_motion": "H 39%, C 38%, N 19%"}, {"frequency_cm-1": 1422, "symmetry": "B3", "area_percent_of_strongest": 8, "kinetic_energy_and_motion": "O 58%, C 37%; stretches C–O symmetrically"}, {"frequency_cm-1": 1430, "symmetry": "A", "area_percent_of_strongest": 24, "kinetic_energy_and_motion": "O 48%, C 38%; stretches C–O symmetrically"}, {"frequency_cm-1": 1535, "symmetry": "B1", "area_percent_of_strongest": 7, "kinetic_energy_and_motion": "H 75%, C 20%; bends HC(NH₂)₂ groups"}, {"frequency_cm-1": 1550, "symmetry": "B3", "area_percent_of_strongest": 16, "kinetic_energy_and_motion": "H 74%, C 21%; bends HC(NH₂)₂ groups"}, {"frequency_cm-1": 1599, "symmetry": "B3", "area_percent_of_strongest": "<1", "kinetic_energy_and_motion": "C 68%, O 22%; stretches C–O antisymmetrically"}, {"frequency_cm-1": 1599, "symmetry": "B1", "area_percent_of_strongest": "<1", "kinetic_energy_and_motion": "C 69%, O 24%; stretches C–O antisymmetrically"}, {"frequency_cm-1": 1602, "symmetry": "B2", "area_percent_of_strongest": 1, "kinetic_energy_and_motion": "H 49%, C 30%"}, {"frequency_cm-1": 1604, "symmetry": "A", "area_percent_of_strongest": 5, "kinetic_energy_and_motion": "C 64%, O 21%; stretches C–O antisymmetrically"}, {"frequency_cm-1": 1612, "symmetry": "B1", "area_percent_of_strongest": 4, "kinetic_energy_and_motion": "C 62%, O 21%, H 16%; stretches C–O antisymmetrically"}, {"frequency_cm-1": 1624, "symmetry": "B1", "area_percent_of_strongest": "<1", "kinetic_energy_and_motion": "C 68%, O 24%; stretches C–O antisymmetrically"}, {"frequency_cm-1": 1625, "symmetry": "B3", "area_percent_of_strongest": "<1", "kinetic_energy_and_motion": "C 61%, O 22%, H 16%; stretches C–O antisymmetrically"}, {"frequency_cm-1": 1632, "symmetry": "B2", "area_percent_of_strongest": 1, "kinetic_energy_and_motion": "C 43%, H 34%, O 15%; stretches C–O antisymmetrically"}, {"frequency_cm-1": 1637, "symmetry": "A", "area_percent_of_strongest": 20, "kinetic_energy_and_motion": "H 77%, N 16%; bends HC(NH₂)₂ groups"}, {"frequency_cm-1": 1710, "symmetry": "B2", "area_percent_of_strongest": "<1", "kinetic_energy_and_motion": "C 68%, O 30%; stretches C–O antisymmetrically"}, {"frequency_cm-1": 1719, "symmetry": "B1", "area_percent_of_strongest": "<1", "kinetic_energy_and_motion": "C 57%, N 27%, H 15%; stretches C–N antisymmetrically"}, {"frequency_cm-1": 1738, "symmetry": "B3", "area_percent_of_strongest": 1, "kinetic_energy_and_motion": "C 55%, N 28%, H 17%; stretches C–N antisymmetrically"}, {"frequency_cm-1": 2943, "symmetry": "A", "area_percent_of_strongest": 54, "kinetic_energy_and_motion": "H 93%; stretches C–H"}, {"frequency_cm-1": 2944, "symmetry": "B1", "area_percent_of_strongest": 16, "kinetic_energy_and_motion": "H 92%; stretches C–H"}, {"frequency_cm-1": 2944, "symmetry": "B3", "area_percent_of_strongest": 26, "kinetic_energy_and_motion": "H 93%; stretches C–H"}, {"frequency_cm-1": 2948, "symmetry": "B2", "area_percent_of_strongest": 1, "kinetic_energy_and_motion": "H 92%; stretches C–H"}, {"frequency_cm-1": 2964, "symmetry": "A", "area_percent_of_strongest": 46, "kinetic_energy_and_motion": "H 92%; stretches C–H"}, {"frequency_cm-1": 2964, "symmetry": "B3", "area_percent_of_strongest": "<1", "kinetic_energy_and_motion": "H 92%; stretches C–H"}, {"frequency_cm-1": 2993, "symmetry": "B2", "area_percent_of_strongest": "<1", "kinetic_energy_and_motion": "H 92%; stretches C–H"}, {"frequency_cm-1": 2994, "symmetry": "A", "area_percent_of_strongest": 35, "kinetic_energy_and_motion": "H 92%; stretches C–H"}, {"frequency_cm-1": 3133, "symmetry": "B2", "area_percent_of_strongest": "<1", "kinetic_energy_and_motion": "H 91%; stretches C–H"}, {"frequency_cm-1": 3133, "symmetry": "A", "area_percent_of_strongest": 29, "kinetic_energy_and_motion": "H 91%; stretches C–H"}, {"frequency_cm-1": 3325, "symmetry": "B1", "area_percent_of_strongest": "<1", "kinetic_energy_and_motion": "H 96%; stretches N–H symmetrically"}, {"frequency_cm-1": 3327, "symmetry": "B3", "area_percent_of_strongest": 2, "kinetic_energy_and_motion": "H 96%; stretches N–H symmetrically"}, {"frequency_cm-1": 3371, "symmetry": "A", "area_percent_of_strongest": 92, "kinetic_energy_and_motion": "H 96%; stretches N–H symmetrically"}, {"frequency_cm-1": 3372, "symmetry": "B2", "area_percent_of_strongest": 7, "kinetic_energy_and_motion": "H 96%; stretches N–H symmetrically"}, {"frequency_cm-1": 3457, "symmetry": "B3", "area_percent_of_strongest": 4, "kinetic_energy_and_motion": "H 90%; stretches N–H antisymmetrically"}, {"frequency_cm-1": 3458, "symmetry": "B1", "area_percent_of_strongest": 6, "kinetic_energy_and_motion": "H 90%; stretches N–H antisymmetrically"}, {"frequency_cm-1": 3461, "symmetry": "A", "area_percent_of_strongest": 7, "kinetic_energy_and_motion": "H 90%; stretches N–H antisymmetrically"}, {"frequency_cm-1": 3465, "symmetry": "B2", "area_percent_of_strongest": 2, "kinetic_energy_and_motion": "H 90%; stretches N–H antisymmetrically"}], "optical_modes_by_where_symmetry_allows_them": {"Raman": "34A", "Raman and infrared": "40B1 + 35B2 + 38B3"}, "mean_electronic_permittivity": 2.48}, "structure": {"cell": {"a": 6.628, "b": 18.475, "c": 8.387}, "sites": [["N", "8c", 0.1399, 0.0603, 0.3333], ["H", "4a", 0.2571, 0, 0], ["H", "4b", 0, 0.1521, 0.25], ["H", "4b", 0, 0.8137, 0.25], ["H", "8c", 0.1583, 0.0055, 0.3276], ["H", "8c", 0.1915, 0.2104, 0.0482], ["H", "8c", 0.2365, 0.091, 0.3996], ["Tb", "4b", 0, 0.3568, 0.25], ["C", "4a", 0.4237, 0, 0], ["C", "4b", 0, 0.0932, 0.25], ["C", "4b", 0, 0.8733, 0.25], ["C", "8c", 0.2282, 0.2567, 0.97], ["O", "8c", 0.0142, 0.4495, 0.0692], ["O", "8c", 0.1649, 0.095, 0.7742], ["O", "8c", 0.1751, 0.3185, 0.0158], ["O", "8c", 0.1796, 0.2557, 0.3423]], "relaxed_in": "r²SCAN+rVV10", "starting_structure": "a measured one from the Crystallography Open Database"}, "ground_state": {"method": "r²SCAN+rVV10", "program": "our DFT code", "energy_above_hull_meV_per_atom": 127, "magnetic_order_without_4f_moments": "none"}, "notes_on_the_results": {"notes": ["Its lines under 50 cm⁻¹ aren't counted among the strongest, in the shares or in the efficiencies. They lie close to the laser's own line, and their areas go nearly as the inverse square of an unsure frequency. As calculated, and in percent of the strongest line above 50 cm⁻¹, those areas are 421 at 27 and 45 at 44 cm⁻¹.", "The line at 79 cm⁻¹ is 99% as strong as the strongest, so a small error could make them change places.", "For the three strongest lines above 50 cm⁻¹, the sites with at least 15% of the kinetic energy are: N (63%) in the A line at 142 cm⁻¹; N (50%) and C2 (19%) in the B1 line at 79 cm⁻¹; H4 (56%) and H6 (40%) in the A line at 3371 cm⁻¹. An element's sites are numbered in the structure's order.", "Polar modes are given at their transverse frequencies, with only the Raman area that is scattered within about 15 cm⁻¹ of those. Their longitudinal and oblique waves scatter at other frequencies, up to 3483 cm⁻¹, and are left out of the lines, the total and the shares."]}, "run_times": {"this_property": ["Our DFT code, r²SCAN+rVV10 finite-difference Γ-point phonons with their ground state (50 atoms, 24 k-points): 2.2 h on 16 vCPUs (Intel Xeon).", "Our DFT code, r²SCAN DFPT permittivity and Born charges with their ground state (50 atoms, 24 k-points): 4.5 min on 16 vCPUs (Intel Xeon).", "Our DFT code, r²SCAN DFPT Raman tensors and χ⁽²⁾ with their ground state (50 atoms, 6 k-points, 96-point k-mesh for the field's response in a reduced basis): 29 min on 16 vCPUs (Intel Xeon).", "Together these used 44 vCPU-hours."]}}